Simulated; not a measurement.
{"formula": "Sr2Ni6B", "space_group": "Fm-3m", "property": "relaxed structure and formation energy", "method": {"name": "r²SCAN", "program": "dft", "known_error": "On alloys and other crystals with few anions or none in our tests, it missed measured formation enthalpies by 0.05 eV per atom and volumes by 1.5% on average. Its competing phases and elements may have used any of our builds. Put on one zero, their energies agreed within 0.13 meV per atom in nine of ten, but about one magnetic run in fifty ended in another state."}, "notes": ["A learned potential took the relaxation's first steps, and DFT finished it. No distortion of lower symmetry was looked for, except any that an order of spins or orbitals brings, so the crystal may be unstable against one.", "The hull is built from a list of measured and predicted phases of these elements, in the same method. Most of those were relaxed by a learned potential and then loosely by DFT, which in a few left the potential's cell as it was.", "In our tests the cohesive energies of 22 transition metals missed by 0.4 eV per atom on average, and a compound carries its elements' errors in proportion.", "The states at the Fermi level are averaged over about 0.1 eV.", "Our list of phases has no other structure of this formula, so none was compared."], "values": {"formation_energy_eV_per_atom": 0.149, "energy_above_hull_meV_per_atom": 297, "cohesive_energy_eV_per_atom": 4.04, "band_gap_eV": 0.0, "states_at_fermi_level_per_eV_per_atom": 0.37, "unenhanced_sommerfeld_coefficient_mJ_per_K2_per_mol_of_atoms": 0.88, "density_g_per_cm3": 7.15, "volume_Å3_per_atom": 13.89, "magnetic_order": "none", "dimensions_of_bonding": 3, "is_polar": false, "nearest_neighbours_Å": {"Ni–B": 2.06, "Sr–Ni": 2.81}, "neighbours": {"Sr": "12 Ni at 2.81 Å [cuboctahedron]", "Ni": "1 B at 2.06 Å, 4 Ni at 2.70 Å and 4 Sr at 2.81 Å", "B": "6 Ni at 2.06 Å [BNi₆ octahedron]"}, "shortest_distances_of_other_pairs_Å": {"Sr–Sr": 3.97}, "lowest_mixture_of_other_formulas": [{"formula": "Sr2Ni3", "space_group": "P-3m1", "share_of_atoms": 0.509, "formation_energy_eV_per_atom": -0.048, "structure_is_from": "OQMD"}, {"formula": "SrNi12B6", "space_group": "R-3m", "share_of_atoms": 0.352, "formation_energy_eV_per_atom": -0.351, "structure_is_from": "the Materials Project"}, {"formula": "Ni", "share_of_atoms": 0.139}], "energy_above_that_mixture_meV_per_atom": 297}, "structure": {"cell": {"a": 7.937}, "sites": [["Sr", "8c", 0.25, 0.25, 0.25], ["Ni", "24e", 0.2597, 0, 0], ["B", "4a", 0, 0, 0]], "relaxed_in": "r²SCAN", "before_relaxation": {"source": "a guess, made by putting other elements into a known structure and scaling its cell", "space_group": "Fm-3m", "cell": {"a": 7.924}, "sites": [["Sr", "8c", 0.25, 0.25, 0.25], ["Ni", "24e", 0.2614, 0, 0], ["B", "4a", 0, 0, 0]]}}, "notes_on_the_results": {"notes": ["The formation energy is relative to fcc Sr (ferromagnetic in r²SCAN, unlike the real metal; the moments lower that metal by about 8 meV per Sr atom), ferromagnetic fcc Ni and α-rhombohedral B.", "No lower state came from starting with parallel spins."]}, "run_times": {"relaxation_and_ground_state": ["The learned potential PET-OMat, first guess at the structure, which DFT may not use (9 atoms): 10 s on 4 vCPUs (AMD EPYC).", "r²SCAN single point, 5 runs (9 atoms): from 5 s (7×7×7 k-mesh, light settings) to 10 s (9×9×9 k-mesh) on 4 vCPUs (AMD EPYC), summing to 37 s.", "r²SCAN relaxation (9 atoms, 7×7×7 k-mesh, 5 steps): 13 s on 4 vCPUs (AMD EPYC).", "r²SCAN single point with band energies (9 atoms, 7×7×7 k-mesh, bands at 72 k-points): 11 s on 4 vCPUs (AMD EPYC).", "Together these used 4.7 vCPU-minutes."]}}